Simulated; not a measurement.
{"material": "TiNi on GaN(000-1)", "family": "contacts to nitride semiconductors", "design": {"semiconductor": "GaN", "face": "(000-1)", "contact": "TiNi"}, "name": "TiNi on GaN(000-1)", "semiconductor": "GaN", "semiconductor_face": "(000-1)", "contact": "TiNi", "contact_structure": "relaxed from COD 9010010", "contact_space_group": "P2_1/m", "spin": "none, so any magnetic order is left out", "terminating_element": null, "segregated_element": null, "method": "Periodic cells of alternating semiconductor and contact, each with two interfaces and its own orientation of the contact, which takes the strain. The learned potential PET-MAD chose each cell's endings and arrangement. Our DFT code then relaxed all but the semiconductor's middle in r²SCAN (PAW, 480 eV). A barrier joins r²SCAN's Fermi level to the bulk's HSE06 band edges through the electrostatic potential in that middle, with spin–orbit coupling in the valence edge. It is the named face's, and the interface energy is the mean of that face's and the opposite one's. The interface energy is against the bulk semiconductor and the strained contact, whose strain energy is the learned potential's, at the chemical potentials given, which are in the middle of any range that is left free, and against the pure element for any added atoms. That with no reservoir has each cell at the potentials that favour it least, of those that the two crystals allow. A relaxation has settled once its forces are under 0.12 eV/Å and the next step promises under 0.03 eV, or once they are under 0.35 eV/Å and two steps have gained under 0.03 eV.", "check_against_measurements": {"summary": "This method failed its comparison with measurements on such contacts. Against published electron barriers of 13 contacts on GaN and AlN, it was 1.16 eV off (root mean square), though studies of n-type and p-type layers differ by more than that among themselves. Within one study, the difference between two contacts was 1.00 eV off, which is worse than the 0.42 eV of predicting none. AlGaN₂, BN, most compounds and interface energies are unchecked. That comparison came before the search was made to favour stoichiometric faces, and a rerun of most of its cases was still worse than predicting none. The calculated gaps of GaN and AlN are 3.15 and 5.61 eV, against a measured 3.43 (Liu et al., MRS Proceedings) and 6.02 (Physical Review B 82, 075208, 2010). So these values are this method's, and aren't known to be a real contact's.", "properties": {}}, "notes": ["on this polar face the barrier is rough, as the potential's slope in the semiconductor's middle is followed in a straight line to the face", "every interface is clean and at 0 K; the search lets the outer 3 to 4 Å of each crystal mix, which for a reactive metal can take up most or all of the contact, as that may be only 11 Å thick", "the search is short and can miss the lowest arrangement, and the barriers have no image lowering or band bending", "the k-mesh is shifted to leave out the zone's centre, so states at a band's very edge aren't sampled; a negative barrier means that the Fermi level lies in the band, and its size is rough", "VASP supplied the band edges' small steps from the k-mesh to the true extrema, and the spin–orbit shift", "in choosing the cells, any more or less N than a stoichiometric face has was priced at whichever end of the semiconductor's range of chemical potentials favours it least", "the search could add or remove outer atoms, so the element that meets the contact needn't be the one that usually ends this face"], "caution": "Some of these results are doubtful; see the notes after them.", "electron_barrier_eV": 0.33, "hole_barrier_eV": 2.82, "hse06_band_gap_eV": 3.15, "interface_energy_J_per_m2": -0.4, "interface_energy_with_no_reservoir_J_per_m2": 0.67, "values_are": "means over the cells", "cells_without_a_result": 0, "barrier_standard_error_eV": 0.26, "barrier_standard_error_is": "from these cells' scatter", "chemical_potentials_against_the_elements_eV": {"Ga": -0.65, "N": -0.65, "Ti": -0.41, "Ni": -0.41}, "cells": [{"contact_face": "(011)", "contact_strains_percent": [2.5, -3.7], "area_angstrom2": 52.8, "formula": "Ga48N56Ni24Ti30", "electron_barrier_eV": 0.2, "hole_barrier_eV": 2.95, "interface_energy_J_per_m2": -0.64, "rough_electron_barrier_at_the_opposite_face_eV": 1.85, "depth_of_the_deepest_atom_whose_bonding_differs_from_the_bulks_angstrom": 5.2, "k_mesh": [4, 4, 1], "largest_force_eV_per_angstrom": 0.081, "relaxation_settled": true, "thickest_mixed_layer_angstrom": 1.2, "contact_atoms": 54, "contact_atoms_over_3.6_angstrom_from_the_semiconductors": 27, "structure_from_the_learned_potential": {"lattice_angstrom": [[-3.188, 5.523, 0.0], [-6.377, -5.523, 0.0], [2.443, 1.307, 36.282]], "species": ["Ti", "Ti", "Ti", "Ni", "Ni", "Ni", "Ni", "Ni", "Ni", "Ti", "Ti", "N", "Ti", "N", "Ti", "Ti", "Ti", "N", "N", "N", "N", "N", "N", "Ga", "Ga", "Ga", "Ga", "N", "N", "Ga", "Ga", "N", "N", "Ga", "Ga", "Ga", "Ga", "Ga", "Ga", "N", "N", "N", "N", "N", "N", "Ga", "Ga", "Ga", "Ga", "Ga", "Ga", "N", "N", "N", "N", "N", "N", "Ga", "Ga", "Ga", "Ga", "Ga", "Ga", "N", "N", "N", "N", "N", "N", "Ga", "Ga", "Ga", "Ga", "Ga", "Ga", "N", "N", "N", "N", "N", "N", "Ga", "Ga", "Ga", "Ga", "Ga", "Ga", "N", "N", "N", "N", "N", "N", "Ga", "Ga", "Ga", "Ga", "Ga", "Ga", "N", "N", "N", "N", "N", "N", "Ga", "Ga", "Ga", "Ga", "Ga", "Ga", "N", "N", "N", "N", "N", "N", "Ti", "N", "Ti", "Ti", "Ti", "Ti", "Ti", "N", "Ni", "Ni", "Ni", "Ni", "Ni", "Ni", "Ti", "Ti", "Ti", "Ti", "Ti", "Ti", "Ni", "Ni", "Ni", "Ni", "Ni", "Ni", "Ti", "Ti", "Ti", "Ti", "Ti", "Ti", "Ni", "Ni", "Ni", "Ni", "Ni", "Ni", "Ti", "Ti", "Ti"], "cartesian_positions_angstrom": [[-5.042, 4.063, -14.352], [-9.153, 0.25, -14.231], [-7.187, 2.343, -14.255], [-4.109, -0.848, -13.149], [-1.844, 0.668, -12.966], [-6.103, -3.054, -12.954], [-3.402, 3.694, -12.705], [-5.827, 0.991, -12.922], [-7.555, -0.775, -12.676], [-3.995, 1.343, -11.334], [-2.438, -1.417, -11.34], [-5.955, -3.398, -11.039], [-5.475, -1.296, -10.956], [-2.122, 0.583, -10.969], [-7.112, 1.385, -10.912], [-9.534, 0.078, -10.893], [-7.903, -2.728, -10.879], [-3.808, 3.297, -10.836], [-7.541, -0.66, -10.777], [-5.251, 0.617, -10.113], [-3.712, -2.155, -10.145], [-6.628, -5.653, -8.892], [-8.211, -2.912, -8.88], [-3.56, 3.469, -8.756], [-1.951, 0.713, -8.681], [-5.094, 0.737, -8.185], [-3.502, -2.032, -8.204], [-3.36, -0.109, -7.656], [-4.95, 2.664, -7.661], [-6.887, -2.136, -7.616], [-8.482, 0.62, -7.617], [-6.653, -0.16, -7.454], [-5.058, -2.922, -7.462], [-6.4, -0.012, -5.477], [-4.786, 2.759, -5.615], [-4.804, -2.774, -5.48], [-3.193, -0.006, -5.603], [-7.967, -2.76, -5.528], [0.004, 0.001, -5.531], [-7.952, 0.934, -4.81], [-3.185, -1.841, -4.943], [-6.355, -1.829, -4.81], [-4.78, 0.922, -4.945], [-3.217, 3.664, -4.896], [-1.623, 0.903, -4.894], [-7.971, 0.92, -2.917], [-3.188, -1.841, -2.917], [-6.377, -1.841, -2.917], [-4.783, 0.92, -2.917], [-3.188, 3.682, -2.917], [-1.594, 0.92, -2.917], [-6.377, 0.0, -2.277], [-4.783, 2.761, -2.277], [-4.783, -2.761, -2.277], [-3.188, 0.0, -2.277], [-7.971, -2.761, -2.277], [0.0, 0.0, -2.277], [-6.377, 0.0, -0.32], [-4.783, 2.761, -0.32], [-4.783, -2.761, -0.32], [-3.188, 0.0, -0.32], [-7.971, -2.761, -0.32], [0.0, 0.0, -0.32], [-7.971, 0.92, 0.32], [-3.188, -1.841, 0.32], [-6.377, -1.841, 0.32], [-4.783, 0.92, 0.32], [-3.188, 3.682, 0.32], [-1.594, 0.92, 0.32], [-7.971, 0.92, 2.277], [-3.188, -1.841, 2.277], [-6.377, -1.841, 2.277], [-4.783, 0.92, 2.277], [-3.188, 3.682, 2.277], [-1.594, 0.92, 2.277], [-6.377, 0.0, 2.917], [-4.783, 2.761, 2.917], [-4.783, -2.761, 2.917], [-3.188, 0.0, 2.917], [-7.971, -2.761, 2.917], [0.0, 0.0, 2.917], [-6.379, 0.01, 4.86], [-4.781, 2.761, 4.857], [-4.782, -2.756, 4.861], [-3.189, 0.003, 4.859], [-7.969, -2.76, 4.853], [0.004, -0.0, 4.864], [-7.972, 0.928, 5.523], [-3.184, -1.839, 5.513], [-6.381, -1.833, 5.508], [-4.783, 0.922, 5.521], [-3.186, 3.674, 5.511], [-1.594, 0.923, 5.507], [-6.384, -1.815, 7.438], [-1.591, 0.919, 7.438], [-3.186, 3.654, 7.445], [-3.177, -1.834, 7.447], [-4.787, 0.926, 7.46], [-7.977, 0.936, 7.466], [-3.2, 5.495, 8.063], [-4.792, -2.72, 8.096], [-3.182, 0.006, 8.106], [-6.381, 0.011, 8.124], [-4.784, 2.761, 8.136], [-7.95, -2.769, 8.128], [-3.19, 5.445, 9.972], [-4.817, -2.669, 10.011], [-3.189, -0.008, 10.023], [-6.401, 0.077, 10.059], [-7.912, -2.78, 10.058], [-4.766, 2.759, 10.079], [-8.076, 0.972, 10.528], [-4.736, 0.912, 10.718], [-3.179, -1.828, 10.748], [-3.15, 3.634, 10.728], [-1.551, 0.874, 10.738], [-6.398, -1.777, 10.856], [-5.388, -4.144, 12.433], [-6.642, 1.104, 12.694], [-1.639, 0.099, 12.599], [-3.451, -2.33, 12.701], [-2.798, 3.152, 12.673], [-4.725, 1.015, 12.742], [-6.618, -1.028, 12.814], [-2.748, 1.296, 13.612], [-9.13, -0.341, 13.95], [-4.733, 3.546, 13.941], [-7.323, -3.682, 14.295], [-7.033, 1.102, 14.501], [-5.32, -2.221, 14.475], [-3.46, -0.438, 14.422], [-3.38, 2.018, 15.474], [-7.692, -1.564, 15.631], [-5.44, 0.05, 15.826], [-1.18, -0.523, 15.892], [-3.23, -2.463, 15.931], [-5.541, -4.203, 16.052], [-1.368, 1.774, 16.964], [-3.343, -0.101, 17.034], [-5.536, -2.007, 17.11], [-2.958, 3.684, 17.538], [-4.969, 1.836, 17.56], [-7.168, -0.11, 17.623], [-6.242, -5.143, 18.727], [-2.031, -1.435, 18.763], [-4.081, -3.362, 18.763], [-2.897, 1.544, 18.904], [-5.01, -0.358, 18.998], [-7.143, -2.218, 18.998], [-3.078, 3.763, 20.111], [-5.136, 1.926, 20.107], [-7.257, 0.035, 20.136], [-1.449, 0.282, 20.574], [-3.652, -1.798, 20.711], [-5.676, -3.55, 20.726], [-1.542, 2.519, 21.78], [-3.68, 0.516, 21.66], [-5.755, -1.309, 21.901]]}, "structure_relaxed_in_r2scan": {"lattice_angstrom": [[-3.188, 5.523, 0.0], [-6.377, -5.523, 0.0], [2.441, 1.337, 36.309]], "species": ["Ti", "Ti", "Ti", "Ni", "Ni", "Ni", "Ni", "Ni", "Ni", "Ti", "Ti", "N", "Ti", "N", "Ti", "Ti", "Ti", "N", "N", "N", "N", "N", "N", "Ga", "Ga", "Ga", "Ga", "N", "N", "Ga", "Ga", "N", "N", "Ga", "Ga", "Ga", "Ga", "Ga", "Ga", "N", "N", "N", "N", "N", "N", "Ga", "Ga", "Ga", "Ga", "Ga", "Ga", "N", "N", "N", "N", "N", "N", "Ga", "Ga", "Ga", "Ga", "Ga", "Ga", "N", "N", "N", "N", "N", "N", "Ga", "Ga", "Ga", "Ga", "Ga", "Ga", "N", "N", "N", "N", "N", "N", "Ga", "Ga", "Ga", "Ga", "Ga", "Ga", "N", "N", "N", "N", "N", "N", "Ga", "Ga", "Ga", "Ga", "Ga", "Ga", "N", "N", "N", "N", "N", "N", "Ga", "Ga", "Ga", "Ga", "Ga", "Ga", "N", "N", "N", "N", "N", "N", "Ti", "N", "Ti", "Ti", "Ti", "Ti", "Ti", "N", "Ni", "Ni", "Ni", "Ni", "Ni", "Ni", "Ti", "Ti", "Ti", "Ti", "Ti", "Ti", "Ni", "Ni", "Ni", "Ni", "Ni", "Ni", "Ti", "Ti", "Ti", "Ti", "Ti", "Ti", "Ni", "Ni", "Ni", "Ni", "Ni", "Ni", "Ti", "Ti", "Ti"], "cartesian_positions_angstrom": [[-5.024, 3.98, -14.355], [-9.152, 0.208, -14.27], [-7.182, 2.274, -14.23], [-4.074, -0.923, -13.18], [-1.874, 0.628, -13.045], [-6.09, -3.046, -13.005], [-3.376, 3.677, -12.736], [-5.762, 0.957, -12.943], [-7.573, -0.745, -12.727], [-3.974, 1.366, -11.356], [-2.425, -1.388, -11.332], [-5.956, -3.383, -11.094], [-5.468, -1.31, -10.96], [-2.1, 0.626, -11.074], [-7.122, 1.373, -10.934], [-9.568, 0.106, -10.928], [-7.907, -2.74, -10.906], [-3.806, 3.315, -10.857], [-7.546, -0.649, -10.833], [-5.227, 0.613, -10.144], [-3.71, -2.132, -10.158], [-6.624, -5.618, -8.941], [-8.19, -2.887, -8.925], [-3.543, 3.497, -8.77], [-1.894, 0.769, -8.52], [-5.08, 0.754, -8.206], [-3.485, -2.015, -8.213], [-3.358, -0.096, -7.634], [-4.94, 2.676, -7.673], [-6.885, -2.124, -7.614], [-8.484, 0.63, -7.619], [-6.644, -0.146, -7.468], [-5.046, -2.908, -7.471], [-6.407, -0.013, -5.48], [-4.78, 2.764, -5.616], [-4.81, -2.777, -5.482], [-3.198, -0.005, -5.583], [-7.967, -2.762, -5.536], [0.0, 0.003, -5.539], [-7.95, 0.935, -4.802], [-3.186, -1.845, -4.935], [-6.351, -1.824, -4.802], [-4.786, 0.926, -4.936], [-3.214, 3.667, -4.881], [-1.624, 0.903, -4.874], [-7.971, 0.92, -2.917], [-3.188, -1.841, -2.917], [-6.377, -1.841, -2.917], [-4.783, 0.92, -2.917], [-3.188, 3.682, -2.917], [-1.594, 0.92, -2.917], [-6.377, 0.0, -2.277], [-4.783, 2.761, -2.277], [-4.783, -2.761, -2.277], [-3.188, 0.0, -2.277], [-7.971, -2.761, -2.277], [0.0, 0.0, -2.277], [-6.377, 0.0, -0.32], [-4.783, 2.761, -0.32], [-4.783, -2.761, -0.32], [-3.188, 0.0, -0.32], [-7.971, -2.761, -0.32], [0.0, 0.0, -0.32], [-7.971, 0.92, 0.32], [-3.188, -1.841, 0.32], [-6.377, -1.841, 0.32], [-4.783, 0.92, 0.32], [-3.188, 3.682, 0.32], [-1.594, 0.92, 0.32], [-7.971, 0.92, 2.277], [-3.188, -1.841, 2.277], [-6.377, -1.841, 2.277], [-4.783, 0.92, 2.277], [-3.188, 3.682, 2.277], [-1.594, 0.92, 2.277], [-6.377, 0.0, 2.917], [-4.783, 2.761, 2.917], [-4.783, -2.761, 2.917], [-3.188, 0.0, 2.917], [-7.971, -2.761, 2.917], [0.0, 0.0, 2.917], [-6.38, 0.007, 4.862], [-4.78, 2.756, 4.86], [-4.783, -2.76, 4.864], [-3.188, -0.001, 4.862], [-7.969, -2.766, 4.856], [0.004, -0.006, 4.867], [-7.973, 0.925, 5.521], [-3.182, -1.842, 5.51], [-6.382, -1.835, 5.504], [-4.782, 0.918, 5.519], [-3.184, 3.669, 5.512], [-1.593, 0.919, 5.508], [-6.384, -1.817, 7.44], [-1.585, 0.911, 7.448], [-3.179, 3.65, 7.455], [-3.17, -1.838, 7.452], [-4.781, 0.92, 7.466], [-7.978, 0.931, 7.473], [-3.194, 5.488, 8.068], [-4.789, -2.723, 8.077], [-3.178, 0.0, 8.103], [-6.379, 0.011, 8.115], [-4.778, 2.756, 8.128], [-7.943, -2.777, 8.125], [-3.182, 5.435, 10.001], [-4.821, -2.664, 10.003], [-3.186, -0.017, 10.042], [-6.405, 0.082, 10.072], [-7.901, -2.796, 10.073], [-4.761, 2.75, 10.095], [-8.08, 0.99, 10.523], [-4.735, 0.904, 10.714], [-3.186, -1.846, 10.721], [-3.133, 3.616, 10.724], [-1.554, 0.855, 10.741], [-6.393, -1.762, 10.841], [-5.39, -4.1, 12.441], [-6.653, 1.129, 12.676], [-1.616, 0.125, 12.636], [-3.443, -2.325, 12.688], [-2.785, 3.189, 12.694], [-4.734, 1.048, 12.751], [-6.631, -0.987, 12.826], [-2.792, 1.33, 13.626], [-9.135, -0.319, 13.972], [-4.726, 3.548, 13.97], [-7.359, -3.645, 14.301], [-7.064, 1.084, 14.496], [-5.306, -2.212, 14.449], [-3.453, -0.413, 14.391], [-3.378, 2.017, 15.495], [-7.702, -1.524, 15.65], [-5.443, 0.054, 15.794], [-1.187, -0.494, 15.889], [-3.207, -2.491, 15.889], [-5.554, -4.129, 16.043], [-1.356, 1.782, 16.968], [-3.356, -0.146, 17.028], [-5.474, -1.974, 17.121], [-2.974, 3.673, 17.519], [-5.003, 1.786, 17.559], [-7.167, -0.083, 17.617], [-6.23, -5.171, 18.727], [-2.014, -1.482, 18.734], [-4.072, -3.37, 18.799], [-2.909, 1.522, 18.875], [-5.027, -0.35, 19.02], [-7.148, -2.216, 18.971], [-3.058, 3.731, 20.095], [-5.116, 1.921, 20.106], [-7.254, -0.002, 20.131], [-1.478, 0.203, 20.563], [-3.628, -1.757, 20.7], [-5.695, -3.592, 20.694], [-1.543, 2.473, 21.752], [-3.685, 0.537, 21.689], [-5.739, -1.334, 21.913]]}}, {"contact_face": "(011)", "contact_strains_percent": [2.4, -3.6], "area_angstrom2": 52.8, "formula": "Ga48N55Ni24Ti30", "electron_barrier_eV": -0.03, "hole_barrier_eV": 3.18, "interface_energy_J_per_m2": -0.42, "rough_electron_barrier_at_the_opposite_face_eV": 1.88, "depth_of_the_deepest_atom_whose_bonding_differs_from_the_bulks_angstrom": 5.2, "k_mesh": [4, 4, 1], "largest_force_eV_per_angstrom": 0.156, "relaxation_settled": true, "thickest_mixed_layer_angstrom": 1.1, "contact_atoms": 54, "contact_atoms_over_3.6_angstrom_from_the_semiconductors": 29, "structure_from_the_learned_potential": {"lattice_angstrom": [[-6.377, 0.0, 0.0], [-1.594, -8.284, 0.0], [3.29, 2.713, 36.153]], "species": ["Ti", "Ti", "Ti", "Ni", "Ni", "Ni", "Ni", "Ni", "Ni", "Ti", "Ti", "N", "Ti", "N", "Ti", "Ti", "Ti", "N", "N", "N", "N", "N", "N", "Ga", "Ga", "Ga", "Ga", "N", "N", "Ga", "Ga", "N", "N", "Ga", "Ga", "Ga", "Ga", "Ga", "Ga", "N", "N", "N", "N", "N", "N", "Ga", "Ga", "Ga", "Ga", "Ga", "Ga", "N", "N", "N", "N", "N", "N", "Ga", "Ga", "Ga", "Ga", "Ga", "Ga", "N", "N", "N", "N", "N", "N", "Ga", "Ga", "Ga", "Ga", "Ga", "Ga", "N", "N", "N", "N", "N", "N", "Ga", "Ga", "Ga", "Ga", "Ga", "Ga", "N", "N", "N", "N", "N", "N", "Ga", "Ga", "Ga", "Ga", "Ga", "Ga", "N", "N", "N", "N", "N", "N", "Ga", "Ga", "Ga", "Ga", "Ga", "Ga", "N", "N", "N", "N", "N", "N", "Ti", "Ti", "Ti", "Ti", "Ti", "Ti", "N", "Ni", "Ni", "Ni", "Ni", "Ni", "Ni", "Ti", "Ti", "Ti", "Ti", "Ti", "Ti", "Ni", "Ni", "Ni", "Ni", "Ni", "Ni", "Ti", "Ti", "Ti", "Ti", "Ti", "Ti", "Ni", "Ni", "Ni", "Ni", "Ni", "Ni", "Ti", "Ti", "Ti"], "cartesian_positions_angstrom": [[-4.455, -5.952, -14.363], [-3.202, -0.482, -14.231], [-4.029, -3.236, -14.242], [-6.105, -4.303, -13.15], [-6.274, -7.023, -12.962], [-5.188, -1.463, -12.946], [-3.329, -7.185, -12.702], [-2.172, -3.727, -12.912], [-1.519, -1.354, -12.674], [-1.57, -5.496, -11.333], [-4.775, -5.459, -11.345], [-4.823, -1.422, -11.034], [-6.399, -2.893, -10.955], [-6.352, -6.73, -10.961], [-3.163, -2.815, -10.902], [-3.248, -0.063, -10.891], [-6.386, -0.074, -10.878], [-3.169, -6.635, -10.835], [-1.607, -1.419, -10.772], [-1.57, -4.042, -10.114], [-4.777, -3.99, -10.144], [-3.208, 0.287, -8.886], [-6.374, 0.286, -8.875], [-3.196, -6.931, -8.754], [-6.382, -6.943, -8.691], [-1.593, -4.241, -8.184], [-4.777, -4.236, -8.203], [-6.372, -5.318, -7.656], [-3.192, -5.326, -7.66], [-6.379, -1.254, -7.62], [-3.188, -1.251, -7.621], [-1.596, -2.442, -7.453], [-4.784, -2.444, -7.46], [-6.375, -5.515, -5.603], [-4.782, -2.738, -5.48], [-4.782, -8.294, -5.528], [-3.189, -5.519, -5.615], [-1.595, -2.737, -5.476], [0.0, -0.01, -5.525], [-1.595, -4.608, -4.945], [-6.377, -1.869, -4.808], [-6.377, -7.334, -4.895], [-4.781, -4.607, -4.943], [-3.19, -1.869, -4.807], [-3.189, -7.334, -4.896], [-1.594, -4.602, -2.917], [-6.377, -1.841, -2.917], [-6.377, -7.363, -2.917], [-4.783, -4.602, -2.917], [-3.188, -1.841, -2.917], [-3.188, -7.363, -2.917], [-6.377, -5.522, -2.277], [-4.783, -2.761, -2.277], [-4.783, -8.284, -2.277], [-3.188, -5.522, -2.277], [-1.594, -2.761, -2.277], [0.0, 0.0, -2.277], [-6.377, -5.522, -0.32], [-4.783, -2.761, -0.32], [-4.783, -8.284, -0.32], [-3.188, -5.522, -0.32], [-1.594, -2.761, -0.32], [0.0, 0.0, -0.32], [-1.594, -4.602, 0.32], [-6.377, -1.841, 0.32], [-6.377, -7.363, 0.32], [-4.783, -4.602, 0.32], [-3.188, -1.841, 0.32], [-3.188, -7.363, 0.32], [-1.594, -4.602, 2.277], [-6.377, -1.841, 2.277], [-6.377, -7.363, 2.277], [-4.783, -4.602, 2.277], [-3.188, -1.841, 2.277], [-3.188, -7.363, 2.277], [-6.377, -5.522, 2.917], [-4.783, -2.761, 2.917], [-4.783, -8.284, 2.917], [-3.188, -5.522, 2.917], [-1.594, -2.761, 2.917], [0.0, 0.0, 2.917], [-6.381, -5.52, 4.854], [-4.779, -2.757, 4.854], [-4.784, -8.28, 4.858], [-3.188, -5.522, 4.859], [-1.589, -2.757, 4.861], [0.001, 0.004, 4.856], [-1.595, -4.601, 5.52], [-6.369, -1.835, 5.516], [-6.379, -7.358, 5.52], [-4.788, -4.6, 5.506], [-3.186, -1.837, 5.514], [-3.189, -7.365, 5.518], [-4.799, -4.601, 7.431], [-6.388, -7.354, 7.452], [-3.181, -1.835, 7.445], [-1.594, -4.596, 7.454], [-6.354, -1.824, 7.449], [-3.191, -7.374, 7.45], [-3.21, -5.522, 8.079], [-1.576, -2.744, 8.084], [-3.206, 0.005, 8.118], [-4.765, -2.772, 8.111], [-7.97, -8.274, 8.139], [-6.378, -5.519, 8.138], [-3.247, -5.539, 9.98], [-1.516, -2.739, 9.994], [-4.822, -8.256, 10.036], [-4.732, -2.79, 10.031], [-6.42, -5.528, 10.072], [-0.003, 0.001, 10.081], [-3.218, -7.368, 10.688], [-1.651, -4.574, 10.62], [-3.137, -1.845, 10.7], [-6.308, -1.844, 10.695], [-6.394, -7.35, 10.807], [-4.792, -4.602, 10.839], [-2.529, -4.235, 12.392], [-3.079, -6.957, 12.648], [-2.555, -1.426, 12.567], [-5.741, -1.89, 12.64], [-5.607, -4.662, 12.789], [-6.542, -7.45, 12.841], [-4.14, -1.033, 13.594], [-0.722, -0.475, 13.88], [-1.342, -5.588, 13.884], [-1.127, -3.027, 13.871], [-3.718, -2.882, 14.262], [-3.97, -5.358, 14.375], [-4.602, -7.865, 14.354], [-5.043, -0.863, 15.466], [-5.713, -3.613, 15.573], [-6.054, -6.317, 15.628], [-2.255, -4.289, 15.841], [-2.653, -7.082, 15.769], [-1.788, -1.537, 15.836], [-3.8, -2.59, 16.872], [-4.224, -5.306, 16.976], [-4.764, -8.035, 16.919], [-6.706, -4.854, 17.496], [-7.252, -7.628, 17.442], [-6.245, -2.059, 17.444], [-1.842, -3.124, 18.579], [-2.34, -5.871, 18.625], [-1.356, -0.318, 18.643], [-4.84, -3.798, 18.887], [-5.375, -6.557, 18.895], [-4.354, -1.052, 18.751], [-6.377, -2.007, 19.989], [-6.848, -4.815, 20.004], [-7.419, -7.599, 19.982], [-2.955, -4.39, 20.592], [-3.448, -7.02, 20.597], [-2.56, -1.69, 20.435], [-4.544, -2.72, 21.656], [-4.921, -5.442, 21.791], [-5.462, -8.158, 21.533]]}, "structure_relaxed_in_r2scan": {"lattice_angstrom": [[-6.377, 0.0, 0.0], [-1.594, -8.284, 0.0], [3.246, 2.695, 36.206]], "species": ["Ti", "Ti", "Ti", "Ni", "Ni", "Ni", "Ni", "Ni", "Ni", "Ti", "Ti", "N", "Ti", "N", "Ti", "Ti", "Ti", "N", "N", "N", "N", "N", "N", "Ga", "Ga", "Ga", "Ga", "N", "N", "Ga", "Ga", "N", "N", "Ga", "Ga", "Ga", "Ga", "Ga", "Ga", "N", "N", "N", "N", "N", "N", "Ga", "Ga", "Ga", "Ga", "Ga", "Ga", "N", "N", "N", "N", "N", "N", "Ga", "Ga", "Ga", "Ga", "Ga", "Ga", "N", "N", "N", "N", "N", "N", "Ga", "Ga", "Ga", "Ga", "Ga", "Ga", "N", "N", "N", "N", "N", "N", "Ga", "Ga", "Ga", "Ga", "Ga", "Ga", "N", "N", "N", "N", "N", "N", "Ga", "Ga", "Ga", "Ga", "Ga", "Ga", "N", "N", "N", "N", "N", "N", "Ga", "Ga", "Ga", "Ga", "Ga", "Ga", "N", "N", "N", "N", "N", "N", "Ti", "Ti", "Ti", "Ti", "Ti", "Ti", "N", "Ni", "Ni", "Ni", "Ni", "Ni", "Ni", "Ti", "Ti", "Ti", "Ti", "Ti", "Ti", "Ni", "Ni", "Ni", "Ni", "Ni", "Ni", "Ti", "Ti", "Ti", "Ti", "Ti", "Ti", "Ni", "Ni", "Ni", "Ni", "Ni", "Ni", "Ti", "Ti", "Ti"], "cartesian_positions_angstrom": [[-4.366, -5.934, -14.365], [-3.172, -0.465, -14.265], [-3.955, -3.208, -14.224], [-6.014, -4.29, -13.173], [-6.259, -6.968, -13.055], [-5.196, -1.506, -13.004], [-3.286, -7.204, -12.734], [-2.111, -3.78, -12.934], [-1.552, -1.36, -12.725], [-1.576, -5.53, -11.353], [-4.792, -5.495, -11.333], [-4.831, -1.434, -11.098], [-6.387, -2.896, -10.957], [-6.372, -6.779, -11.077], [-3.16, -2.811, -10.931], [-3.28, -0.058, -10.929], [-6.364, -0.068, -10.911], [-3.175, -6.647, -10.856], [-1.618, -1.429, -10.833], [-1.547, -4.069, -10.142], [-4.788, -4.006, -10.157], [-3.231, 0.255, -8.947], [-6.376, 0.245, -8.931], [-3.205, -6.97, -8.769], [-6.397, -7.031, -8.527], [-1.598, -4.264, -8.203], [-4.78, -4.26, -8.213], [-6.378, -5.332, -7.633], [-3.193, -5.346, -7.673], [-6.387, -1.258, -7.61], [-3.193, -1.25, -7.616], [-1.602, -2.459, -7.464], [-4.787, -2.461, -7.468], [-6.377, -5.512, -5.583], [-4.783, -2.73, -5.48], [-4.784, -8.286, -5.536], [-3.19, -5.527, -5.616], [-1.598, -2.729, -5.477], [0.002, -0.004, -5.534], [-1.601, -4.604, -4.935], [-6.378, -1.873, -4.8], [-6.376, -7.33, -4.874], [-4.777, -4.604, -4.933], [-3.191, -1.868, -4.8], [-3.188, -7.334, -4.879], [-1.594, -4.602, -2.917], [-6.377, -1.841, -2.917], [-6.377, -7.363, -2.917], [-4.783, -4.602, -2.917], [-3.188, -1.841, -2.917], [-3.188, -7.363, -2.917], [-6.377, -5.522, -2.277], [-4.783, -2.761, -2.277], [-4.783, -8.284, -2.277], [-3.188, -5.522, -2.277], [-1.594, -2.761, -2.277], [0.0, 0.0, -2.277], [-6.377, -5.522, -0.32], [-4.783, -2.761, -0.32], [-4.783, -8.284, -0.32], [-3.188, -5.522, -0.32], [-1.594, -2.761, -0.32], [0.0, 0.0, -0.32], [-1.594, -4.602, 0.32], [-6.377, -1.841, 0.32], [-6.377, -7.363, 0.32], [-4.783, -4.602, 0.32], [-3.188, -1.841, 0.32], [-3.188, -7.363, 0.32], [-1.594, -4.602, 2.277], [-6.377, -1.841, 2.277], [-6.377, -7.363, 2.277], [-4.783, -4.602, 2.277], [-3.188, -1.841, 2.277], [-3.188, -7.363, 2.277], [-6.377, -5.522, 2.917], [-4.783, -2.761, 2.917], [-4.783, -8.284, 2.917], [-3.188, -5.522, 2.917], [-1.594, -2.761, 2.917], [0.0, 0.0, 2.917], [-6.382, -5.52, 4.858], [-4.778, -2.756, 4.859], [-4.783, -8.28, 4.862], [-3.19, -5.521, 4.863], [-1.589, -2.757, 4.864], [0.001, 0.002, 4.861], [-1.596, -4.598, 5.517], [-6.368, -1.836, 5.518], [-6.378, -7.358, 5.515], [-4.789, -4.599, 5.506], [-3.185, -1.836, 5.515], [-3.188, -7.363, 5.515], [-4.8, -4.601, 7.442], [-6.386, -7.358, 7.458], [-3.175, -1.837, 7.458], [-1.599, -4.593, 7.462], [-6.354, -1.832, 7.463], [-3.188, -7.371, 7.459], [-3.209, -5.519, 8.079], [-1.573, -2.748, 8.097], [-3.199, 0.006, 8.106], [-4.759, -2.771, 8.114], [-7.969, -8.279, 8.125], [-6.385, -5.519, 8.122], [-3.26, -5.524, 10.003], [-1.522, -2.735, 10.041], [-4.803, -8.255, 10.05], [-4.715, -2.788, 10.059], [-6.441, -5.528, 10.073], [-0.002, -0.005, 10.094], [-3.202, -7.349, 10.668], [-1.668, -4.576, 10.634], [-3.128, -1.818, 10.707], [-6.291, -1.85, 10.692], [-6.387, -7.355, 10.752], [-4.828, -4.614, 10.8], [-2.392, -4.314, 12.493], [-3.142, -6.996, 12.643], [-2.587, -1.443, 12.625], [-5.783, -1.921, 12.663], [-5.545, -4.696, 12.763], [-6.516, -7.437, 12.78], [-4.223, -0.988, 13.593], [-0.733, -0.451, 13.922], [-1.357, -5.708, 13.943], [-1.137, -3.042, 13.918], [-3.747, -2.884, 14.236], [-3.964, -5.39, 14.398], [-4.629, -7.89, 14.375], [-5.06, -0.874, 15.479], [-5.722, -3.619, 15.598], [-6.06, -6.343, 15.67], [-2.308, -4.297, 15.84], [-2.691, -7.097, 15.822], [-1.78, -1.541, 15.876], [-3.783, -2.614, 16.885], [-4.222, -5.34, 17.011], [-4.764, -8.061, 16.946], [-6.734, -4.853, 17.504], [-7.251, -7.631, 17.464], [-6.237, -2.059, 17.454], [-1.82, -3.123, 18.613], [-2.32, -5.88, 18.669], [-1.317, -0.326, 18.655], [-4.853, -3.795, 18.894], [-5.394, -6.557, 18.911], [-4.352, -1.051, 18.771], [-6.35, -2.018, 20.006], [-6.822, -4.827, 20.022], [-7.408, -7.61, 20.001], [-2.945, -4.375, 20.591], [-3.491, -7.077, 20.599], [-2.507, -1.625, 20.46], [-4.505, -2.707, 21.657], [-4.914, -5.459, 21.823], [-5.503, -8.174, 21.591]]}}, {"contact_face": "(010)", "contact_strains_percent": [-0.3, -2.7], "area_angstrom2": 52.8, "formula": "Ga48N56Ni26Ti29", "electron_barrier_eV": 0.83, "hole_barrier_eV": 2.33, "interface_energy_J_per_m2": -0.14, "rough_electron_barrier_at_the_opposite_face_eV": 0.44, "k_mesh": [4, 4, 1], "largest_force_eV_per_angstrom": 0.146, "relaxation_settled": true, "thickest_mixed_layer_angstrom": 0.9, "contact_atoms": 55, "contact_atoms_over_3.6_angstrom_from_the_semiconductors": 24, "structure_from_the_learned_potential": {"lattice_angstrom": [[-3.188, 5.523, 0.0], [-6.377, -5.523, 0.0], [-2.845, -1.516, 36.109]], "species": ["Ni", "Ti", "Ti", "Ni", "Ni", "Ni", "Ti", "Ti", "Ni", "Ni", "Ti", "Ti", "Ni", "N", "N", "Ti", "Ti", "N", "N", "N", "N", "Ti", "Ga", "Ga", "Ga", "Ga", "N", "N", "N", "N", "Ga", "N", "Ga", "N", "Ga", "Ga", "Ga", "Ga", "Ga", "Ga", "N", "N", "N", "N", "N", "N", "Ga", "Ga", "Ga", "Ga", "Ga", "Ga", "N", "N", "N", "N", "N", "N", "Ga", "Ga", "Ga", "Ga", "Ga", "Ga", "N", "N", "N", "N", "N", "N", "Ga", "Ga", "Ga", "Ga", "Ga", "Ga", "N", "N", "N", "N", "N", "N", "Ga", "Ga", "Ga", "Ga", "Ga", "Ga", "N", "N", "N", "N", "N", "N", "Ga", "Ga", "Ga", "Ga", "Ga", "Ga", "N", "N", "N", "N", "N", "N", "Ga", "Ga", "Ga", "Ga", "Ga", "Ga", "N", "N", "N", "N", "N", "N", "Ti", "Ti", "Ni", "Ti", "Ni", "Ti", "Ni", "N", "N", "Ni", "Ni", "Ni", "Ti", "Ti", "Ti", "Ni", "Ti", "Ni", "Ni", "Ni", "Ni", "Ti", "Ti", "Ti", "Ti", "Ti", "Ti", "Ti", "Ti", "Ni", "Ni", "Ni", "Ni", "Ni", "Ni", "Ni", "Ni", "Ti", "Ti", "Ti", "Ti"], "cartesian_positions_angstrom": [[-3.963, 1.591, -13.39], [-2.238, -1.925, -13.388], [-6.376, 0.899, -13.41], [-5.573, -4.327, -13.263], [-2.957, 4.256, -13.303], [-4.461, -0.847, -13.265], [-6.952, -2.011, -13.245], [-1.561, 0.761, -13.1], [-5.593, 2.393, -11.269], [-1.031, -0.946, -11.221], [-3.309, 2.325, -11.208], [-4.743, -2.846, -11.39], [-5.796, 0.001, -11.257], [-6.5, -1.684, -11.323], [-1.898, 0.835, -11.01], [-8.221, -0.352, -11.064], [-3.388, -0.405, -10.948], [-4.547, 1.038, -10.183], [-2.634, 3.688, -9.995], [-3.494, -2.073, -10.044], [-5.451, -4.22, -10.025], [-7.158, -3.265, -10.427], [-4.774, 0.962, -8.261], [-3.164, 3.678, -8.15], [-8.056, 0.994, -8.204], [-3.2, -1.892, -8.165], [-7.947, -2.795, -7.476], [-6.414, 0.079, -7.596], [-3.23, -0.031, -7.523], [-4.764, 2.77, -7.535], [-6.352, -1.79, -7.798], [-9.544, -0.037, -7.446], [-1.599, 0.846, -7.821], [-4.778, -2.751, -7.42], [-6.381, 0.05, -5.52], [-4.775, 2.764, -5.552], [-4.763, -2.766, -5.46], [-3.22, -0.021, -5.501], [-7.973, -2.769, -5.434], [0.02, -0.021, -5.471], [-7.974, 0.921, -4.882], [-3.173, -1.847, -4.891], [-6.373, -1.814, -4.922], [-4.786, 0.93, -4.909], [-3.19, 3.667, -4.89], [-1.6, 0.899, -4.91], [-7.971, 0.92, -2.917], [-3.188, -1.841, -2.917], [-6.377, -1.841, -2.917], [-4.783, 0.92, -2.917], [-3.188, 3.682, -2.917], [-1.594, 0.92, -2.917], [-6.377, 0.0, -2.277], [-4.783, 2.761, -2.277], [-4.783, -2.761, -2.277], [-3.188, 0.0, -2.277], [-7.971, -2.761, -2.277], [0.0, 0.0, -2.277], [-6.377, 0.0, -0.32], [-4.783, 2.761, -0.32], [-4.783, -2.761, -0.32], [-3.188, 0.0, -0.32], [-7.971, -2.761, -0.32], [0.0, 0.0, -0.32], [-7.971, 0.92, 0.32], [-3.188, -1.841, 0.32], [-6.377, -1.841, 0.32], [-4.783, 0.92, 0.32], [-3.188, 3.682, 0.32], [-1.594, 0.92, 0.32], [-7.971, 0.92, 2.277], [-3.188, -1.841, 2.277], [-6.377, -1.841, 2.277], [-4.783, 0.92, 2.277], [-3.188, 3.682, 2.277], [-1.594, 0.92, 2.277], [-6.377, 0.0, 2.917], [-4.783, 2.761, 2.917], [-4.783, -2.761, 2.917], [-3.188, 0.0, 2.917], [-7.971, -2.761, 2.917], [0.0, 0.0, 2.917], [-6.379, 0.001, 4.866], [-4.781, 2.766, 4.862], [-4.784, -2.758, 4.862], [-3.186, 0.004, 4.861], [-7.968, -2.759, 4.863], [0.002, 0.003, 4.862], [-7.973, 0.926, 5.514], [-3.19, -1.838, 5.51], [-6.377, -1.841, 5.519], [-4.782, 0.923, 5.506], [-3.186, 3.684, 5.512], [-1.593, 0.922, 5.512], [-4.787, 0.927, 7.44], [-1.583, 0.922, 7.45], [-3.194, -1.84, 7.446], [-3.181, 3.689, 7.452], [-7.98, 0.931, 7.457], [-6.374, -1.845, 7.464], [-6.38, 0.005, 8.084], [-4.786, 2.769, 8.092], [-3.188, 0.006, 8.093], [-1.595, 2.753, 8.121], [-3.19, 5.523, 8.115], [-4.774, -2.752, 8.128], [-3.196, 0.024, 10.003], [-6.413, 0.02, 10.005], [-4.756, 2.779, 10.011], [-1.618, 2.772, 10.061], [-9.539, -0.025, 10.07], [-4.785, -2.763, 10.083], [-4.795, 0.926, 10.645], [-6.382, -1.82, 10.678], [-3.166, -1.809, 10.753], [-3.2, 3.679, 10.715], [-7.978, 0.926, 10.693], [-1.587, 0.882, 10.754], [-2.365, -1.279, 12.532], [-4.942, 1.011, 12.602], [-7.969, 0.608, 12.609], [-6.624, -1.519, 12.64], [-2.728, 3.504, 12.648], [-1.269, 1.254, 12.687], [-4.355, -2.54, 12.777], [-4.568, 2.758, 13.273], [-3.155, 0.413, 13.414], [-6.591, 0.159, 14.628], [-7.589, -2.617, 14.66], [-5.918, 2.752, 14.686], [-2.672, 4.884, 14.659], [-3.461, 2.015, 14.767], [-4.286, -0.791, 14.766], [-1.836, 0.069, 14.852], [-5.238, -3.499, 14.717], [-4.164, -2.369, 16.718], [-8.136, 0.491, 16.719], [-3.338, 0.48, 16.799], [-2.577, 3.291, 16.754], [-6.552, -1.468, 16.696], [-0.961, 1.296, 16.763], [-5.698, 1.24, 16.739], [-1.769, -1.504, 16.8], [-4.277, -0.763, 18.715], [-5.123, -3.486, 18.785], [-3.473, 2.022, 18.818], [-2.7, 4.814, 18.764], [-6.663, 0.076, 18.742], [-7.477, -2.69, 18.785], [-5.883, 2.739, 18.756], [-1.867, 0.112, 18.808], [-4.126, -2.24, 20.776], [-8.213, 0.515, 20.725], [-3.41, 0.363, 20.834], [-2.528, 3.292, 20.826], [-6.497, -1.458, 20.729], [-1.074, 1.303, 20.972], [-5.73, 1.234, 20.82], [-1.743, -1.543, 20.72]]}, "structure_relaxed_in_r2scan": {"lattice_angstrom": [[-3.188, 5.523, 0.0], [-6.377, -5.523, 0.0], [-2.847, -1.415, 36.192]], "species": ["Ni", "Ti", "Ti", "Ni", "Ni", "Ni", "Ti", "Ti", "Ni", "Ni", "Ti", "Ti", "Ni", "N", "N", "Ti", "Ti", "N", "N", "N", "N", "Ti", "Ga", "Ga", "Ga", "Ga", "N", "N", "N", "N", "Ga", "N", "Ga", "N", "Ga", "Ga", "Ga", "Ga", "Ga", "Ga", "N", "N", "N", "N", "N", "N", "Ga", "Ga", "Ga", "Ga", "Ga", "Ga", "N", "N", "N", "N", "N", "N", "Ga", "Ga", "Ga", "Ga", "Ga", "Ga", "N", "N", "N", "N", "N", "N", "Ga", "Ga", "Ga", "Ga", "Ga", "Ga", "N", "N", "N", "N", "N", "N", "Ga", "Ga", "Ga", "Ga", "Ga", "Ga", "N", "N", "N", "N", "N", "N", "Ga", "Ga", "Ga", "Ga", "Ga", "Ga", "N", "N", "N", "N", "N", "N", "Ga", "Ga", "Ga", "Ga", "Ga", "Ga", "N", "N", "N", "N", "N", "N", "Ti", "Ti", "Ni", "Ti", "Ni", "Ti", "Ni", "N", "N", "Ni", "Ni", "Ni", "Ti", "Ti", "Ti", "Ni", "Ti", "Ni", "Ni", "Ni", "Ni", "Ti", "Ti", "Ti", "Ti", "Ti", "Ti", "Ti", "Ti", "Ni", "Ni", "Ni", "Ni", "Ni", "Ni", "Ni", "Ni", "Ti", "Ti", "Ti", "Ti"], "cartesian_positions_angstrom": [[-3.944, 1.427, -13.413], [-2.151, -2.111, -13.455], [-6.322, 0.665, -13.416], [-5.499, -4.274, -13.316], [-2.874, 4.168, -13.332], [-4.442, -1.158, -13.337], [-6.765, -2.142, -13.145], [-1.444, 0.623, -13.291], [-5.524, 2.105, -11.353], [-1.029, -1.024, -11.249], [-3.229, 2.18, -11.095], [-4.627, -2.997, -11.287], [-5.733, -0.311, -11.304], [-6.533, -2.015, -11.109], [-1.909, 0.706, -11.406], [-8.164, -0.586, -11.053], [-3.374, -0.554, -11.078], [-4.484, 0.85, -10.173], [-2.915, 3.716, -10.009], [-3.302, -2.178, -10.077], [-5.216, -4.458, -10.018], [-6.972, -3.815, -10.478], [-4.722, 0.918, -8.242], [-3.175, 3.714, -8.104], [-8.05, 0.937, -8.118], [-3.166, -1.892, -8.172], [-7.988, -2.732, -7.383], [-6.378, 0.061, -7.552], [-3.19, -0.045, -7.499], [-4.759, 2.734, -7.512], [-6.395, -1.816, -7.804], [-9.581, -0.003, -7.411], [-1.608, 0.929, -8.199], [-4.784, -2.752, -7.451], [-6.373, 0.037, -5.517], [-4.774, 2.752, -5.546], [-4.766, -2.759, -5.48], [-3.184, -0.013, -5.549], [-7.992, -2.769, -5.452], [-0.015, -0.005, -5.496], [-7.973, 0.922, -4.873], [-3.173, -1.847, -4.879], [-6.374, -1.821, -4.887], [-4.776, 0.917, -4.888], [-3.205, 3.679, -4.855], [-1.606, 0.912, -4.858], [-7.971, 0.92, -2.917], [-3.188, -1.841, -2.917], [-6.377, -1.841, -2.917], [-4.783, 0.92, -2.917], [-3.188, 3.682, -2.917], [-1.594, 0.92, -2.917], [-6.377, 0.0, -2.277], [-4.783, 2.761, -2.277], [-4.783, -2.761, -2.277], [-3.188, 0.0, -2.277], [-7.971, -2.761, -2.277], [0.0, 0.0, -2.277], [-6.377, 0.0, -0.32], [-4.783, 2.761, -0.32], [-4.783, -2.761, -0.32], [-3.188, 0.0, -0.32], [-7.971, -2.761, -0.32], [0.0, 0.0, -0.32], [-7.971, 0.92, 0.32], [-3.188, -1.841, 0.32], [-6.377, -1.841, 0.32], [-4.783, 0.92, 0.32], [-3.188, 3.682, 0.32], [-1.594, 0.92, 0.32], [-7.971, 0.92, 2.277], [-3.188, -1.841, 2.277], [-6.377, -1.841, 2.277], [-4.783, 0.92, 2.277], [-3.188, 3.682, 2.277], [-1.594, 0.92, 2.277], [-6.377, 0.0, 2.917], [-4.783, 2.761, 2.917], [-4.783, -2.761, 2.917], [-3.188, 0.0, 2.917], [-7.971, -2.761, 2.917], [0.0, 0.0, 2.917], [-6.381, -0.002, 4.874], [-4.782, 2.762, 4.87], [-4.785, -2.762, 4.87], [-3.188, -0.001, 4.869], [-7.97, -2.763, 4.871], [0.001, -0.001, 4.872], [-7.973, 0.923, 5.511], [-3.19, -1.842, 5.506], [-6.378, -1.844, 5.513], [-4.783, 0.92, 5.499], [-3.187, 3.679, 5.508], [-1.594, 0.918, 5.504], [-4.787, 0.922, 7.447], [-1.583, 0.919, 7.458], [-3.193, -1.844, 7.459], [-3.18, 3.68, 7.464], [-7.978, 0.928, 7.47], [-6.374, -1.848, 7.473], [-6.377, 0.001, 8.075], [-4.784, 2.761, 8.086], [-3.188, 0.005, 8.082], [-1.59, 2.75, 8.112], [-3.19, 5.518, 8.097], [-4.777, -2.754, 8.123], [-3.198, 0.019, 10.015], [-6.418, 0.025, 10.024], [-4.763, 2.766, 10.032], [-1.622, 2.764, 10.084], [-9.54, -0.028, 10.072], [-4.789, -2.761, 10.1], [-4.797, 0.914, 10.655], [-6.391, -1.812, 10.684], [-3.164, -1.809, 10.724], [-3.201, 3.673, 10.693], [-7.982, 0.925, 10.666], [-1.591, 0.884, 10.731], [-2.406, -1.32, 12.549], [-4.952, 0.944, 12.629], [-8.061, 0.565, 12.632], [-6.675, -1.578, 12.637], [-2.767, 3.503, 12.674], [-1.211, 1.158, 12.676], [-4.429, -2.62, 12.831], [-4.588, 2.687, 13.234], [-3.124, 0.367, 13.429], [-6.575, 0.081, 14.638], [-7.562, -2.669, 14.719], [-5.911, 2.68, 14.66], [-2.64, 4.84, 14.66], [-3.44, 1.976, 14.73], [-4.259, -0.835, 14.761], [-1.78, 0.092, 14.888], [-5.248, -3.542, 14.747], [-4.163, -2.379, 16.727], [-8.109, 0.459, 16.742], [-3.353, 0.448, 16.806], [-2.589, 3.235, 16.78], [-6.57, -1.51, 16.748], [-0.953, 1.244, 16.82], [-5.706, 1.215, 16.744], [-1.761, -1.532, 16.759], [-4.259, -0.791, 18.758], [-5.051, -3.54, 18.812], [-3.47, 1.979, 18.802], [-2.659, 4.744, 18.795], [-6.623, 0.035, 18.786], [-7.425, -2.73, 18.795], [-5.839, 2.727, 18.775], [-1.846, -0.012, 18.791], [-4.09, -2.277, 20.803], [-8.193, 0.448, 20.768], [-3.356, 0.42, 20.801], [-2.532, 3.188, 20.823], [-6.508, -1.51, 20.794], [-1.007, 1.232, 20.86], [-5.708, 1.218, 20.908], [-1.734, -1.564, 20.81]]}}], "notes_on_the_results": {"notes": ["in cells 1, 2 and 3 the two interfaces together hold much more N than the semiconductor's formula gives, as the search could add and remove atoms; a real contact with less N to draw on could have another barrier", "at electron barriers under 0.29 eV the Fermi level is inside r²SCAN's own conduction band, whose electrons may hold the barrier up", "a negative interface energy may mean that the two crystals gain by reacting, or may come from where a free chemical potential was put in its range. The barrier is that of the arrangements found, and another search could give a different one", "the search could add or remove atoms at the chemical potentials given, as if from a reservoir, and the interface energy includes what that gained; had the two crystals been their only source, with pure elements left over, the same cells would give 0.67 J/m², or less if those elements reacted in turn"]}, "run_times": ["structure search with the learned potential PET-MAD, 7 runs (137 to 199 atoms): 491 to 1,130 s each on 16 vCPUs (AMD EPYC, Intel Xeon).", "r²SCAN relaxation in our DFT code, 3 runs (157 to 159 atoms): 164 to 1,134 s each on 16 vCPUs (AMD EPYC, Intel Xeon).", "r²SCAN single point in our DFT code (158 atoms): 814 s on 16 vCPUs (AMD EPYC).", "r²SCAN single point in our DFT code, 2 runs (157 to 159 atoms): 246 to 786 s each on 16 vCPUs (Intel Xeon)."]}